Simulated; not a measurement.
{"formula": "CuCr2PuO8", "space_group": "Cmmm", "property": "relaxed structure and formation energy", "method": {"name": "r²SCAN+U (U = 1 eV on Cr and 1 eV on Pu)", "program": "dft", "known_error": "On 18 oxides and halides of Np and Pu in our tests, each left out of the fit of its elements' energies, it missed measured formation enthalpies by 0.04 eV per atom on average, but, partly against estimated enthalpies, it put some halides 0.05 to 0.27 too low."}, "notes": ["A learned potential took the relaxation's first steps, and DFT finished it. No distortion of lower symmetry was looked for, except any that an order of spins or orbitals brings, so the crystal may be unstable against one.", "The values with spin–orbit coupling rest on a further run, with no atom moved and the spins started along c. All the others leave it out.", "The hull is built from a list of measured and predicted phases of these elements, in the same method. Most of those were relaxed by a learned potential and then loosely by DFT, which in a few left the potential's cell as it was.", "The energies of the metals with a U, and of O₂, F₂ and Cl₂, each have a shift that is fitted to measured formation enthalpies.", "The density takes Pu's mass number as 244.", "The states at the Fermi level are averaged over about 0.1 eV.", "A label such as O1 counts that element's sites, in the structure's order.", "The formation energy is relative to fcc Cu, Cr's fitted energy, Pu's fitted energy and O₂'s fitted energy.", "Our list of phases has no other structure of this formula, so none was compared.", "r²SCAN binds monovalent Cu in oxides too weakly against divalent Cu and the metal, by about 0.1 eV for each Cu atom in our test against measurement. So it makes Cu₂O unstable against CuO and Cu, though the real one is stable.", "The moments on plutonium are the spins alone, without the orbital moment, which opposes the spin and is usually as large or larger. The real moments on plutonium, and their order, may be quite different, or they may vanish.", "Plutonium has no stable isotope, so this crystal is radioactive.", "The formation energy isn't corrected for spin–orbit coupling.", "r²SCAN+U can choose the wrong magnetic order, or give one to a crystal that really has none."], "caution": "Some of these results are doubtful; see the notes after them.", "structure": {"cell": {"a": 6.543, "b": 6.673, "c": 5.978}, "sites": [["Cu", "2a", 0, 0, 0], ["Cr", "4l", 0, 0.5, 0.238], ["Pu", "2d", 0, 0, 0.5], ["O", "4i", 0, 0.3176, 0], ["O", "4j", 0, 0.3173, 0.5], ["O", "8o", 0.2055, 0, 0.242]], "relaxed_in": "r²SCAN+U (U = 1 eV on Cr and 1 eV on Pu)", "before_relaxation": {"source": "a calculated one from the Alexandria database", "space_group": "Cmmm", "cell": {"a": 6.685, "b": 6.691, "c": 6.078}, "sites": [["Cu", "2a", 0, 0, 0], ["Cr", "4l", 0, 0.5, 0.2399], ["Pu", "2d", 0, 0, 0.5], ["O", "4i", 0, 0.3124, 0], ["O", "4j", 0, 0.3118, 0.5], ["O", "8o", 0.2018, 0, 0.2512]]}}, "values": {"formation_energy_eV_per_atom": -1.957, "energy_above_hull_meV_per_atom": 147, "band_gap_eV": 0.0, "states_at_fermi_level_per_eV_per_atom": 0.36, "unenhanced_sommerfeld_coefficient_mJ_per_K2_per_mol_of_atoms": 0.85, "density_g_per_cm3": 6.87, "volume_Å3_per_atom": 10.88, "magnetic_order": "ferrimagnetic", "kind_of_order_is_decided_in_this_method": true, "net_moment_μB_per_formula_unit": 5.0, "band_gap_with_spin_orbit_eV": 0.0, "states_at_fermi_level_with_spin_orbit_per_eV_per_atom": 0.35, "dimensions_of_bonding": 3, "is_polar": false, "nearest_neighbours_Å": {"Cr–O": 1.87, "Cu–O": 1.97, "Pu–O": 2.05}, "neighbours": {"Cu": "6 O (4 at 1.97 and 2 at 2.12 Å) [CuO₆ octahedron, angles 86 to 94°]", "Cr": "6 O (2 at 1.87, 2 at 1.93 and 2 at 1.98 Å) [CrO₆ octahedron, angles 76 to 102°]", "Pu": "6 O (4 at 2.05 and 2 at 2.12 Å) [PuO₆ octahedron, angles 82 to 98°]", "O1": "2 Cr at 1.87 Å (99° apart) and 1 Cu at 2.12 Å", "O2": "2 Cr at 1.98 Å and 1 Pu at 2.12 Å", "O3": "1 Cr at 1.93 Å, 1 Cu at 1.97 Å and 1 Pu at 2.05 Å"}, "shortest_distances_of_other_pairs_Å": {"Cr–Cr": 2.85, "Cu–Pu": 2.99, "Cu–Cr": 3.57, "Cr–Pu": 3.63}, "lowest_mixture_of_other_formulas": [{"formula": "CuCrO4", "space_group": "Cmcm", "share_of_atoms": 0.5, "formation_energy_eV_per_atom": -1.363, "structure_is_from": "the Materials Project"}, {"formula": "CrO2", "space_group": "P4_2/mnm", "share_of_atoms": 0.25, "formation_energy_eV_per_atom": -2.077, "structure_is_from": "the Materials Project"}, {"formula": "PuO2", "space_group": "Fm-3m", "share_of_atoms": 0.25, "formation_energy_eV_per_atom": -3.613, "structure_is_from": "the Materials Project"}], "energy_above_that_mixture_meV_per_atom": 147}, "notes_on_the_results": {"notes": ["Through its 6 O, Cu shares edges with 2 Pu, and corners with 8 Cr. Through its 6 O, Cr shares edges with 2 Cr, and corners with 4 Cu and 4 Pu. Through its 6 O, Pu shares edges with 2 Cu, and corners with 8 Cr.", "Occupations of the d and f shells' natural orbitals, out of 1 for each spin, with U = 1 eV on Cr and 1 eV on Pu: Cr, majority 0.95, 0.83, 0.77, 0.38 × 2 and minority 0.29, 0.28, 0.13, 0.12, 0.10; Pu, majority 0.99, 0.97, 0.58, 0.41, 0.38, 0.34, 0.25 and minority 0.23, 0.21 × 2, 0.11, 0.10, 0.06, 0.01. These 5f orbitals are found without spin–orbit coupling, which would mix them, so the real states are combinations of them.", "The electrons with a U may settle in several states, and this is the lowest that a search found in this cell.", "The crystal comes out as a metal with its U, which suits insulators: a U favours moments, and an order of charges or orbitals that would open a gap can be missed."]}, "run_times": {"relaxation_and_ground_state": ["The learned potential PET-OMat, first guess at the structure, which DFT may not use (12 atoms): 8 s on 4 vCPUs (Intel Xeon).", "r²SCAN+U single point, 24 runs (12 atoms): from 21 s (36 k-points, spin-polarised, light settings) to 3.2 min (128 k-points, spin-polarised, light settings) on 4 vCPUs, summing to 25 min.", "r²SCAN+U single point, 19 runs (spin-polarised): from 24 s (24 atoms, 72 k-points, light settings) to 4.9 min (24 atoms, 90 k-points, light settings) on 16 vCPUs, summing to 19 min.", "r²SCAN+U search for the lowest filling of the orbitals, 2 runs (12 atoms, 3×3×3 k-mesh, spin-polarised, light settings): 16 to 70 s each on 4 vCPUs (Intel Xeon).", "r²SCAN+U relaxation, 5 runs (spin-polarised): from 3.2 min (12 atoms, 300 k-points, 10 steps) to 54 min (24 atoms, 144 k-points, 24 steps) on 16 vCPUs, summing to 96 min.", "r²SCAN+U single point with band energies, 2 runs (12 atoms, 720 k-points, spin-polarised): 49 s (bands at 11 k-points) and 92 s (bands at 272 k-points) on 16 vCPUs (Intel Xeon).", "r²SCAN+U single point with density of states (12 atoms, 180 k-points, 1,440-point k-mesh for the density of states, spin-polarised): 38 s on 16 vCPUs (Intel Xeon).", "r²SCAN+U+SOC single point with density of states (12 atoms, 180 k-points, 1,440-point k-mesh for the density of states): 4.0 min on 16 vCPUs (Intel Xeon).", "Together these used 34 vCPU-hours."]}}